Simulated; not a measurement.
{"formula": "HfRh2Sn2", "space_group": "Pmmn", "property": "relaxed structure and formation energy", "method": {"name": "r²SCAN", "program": "dft", "known_error": "On alloys and other crystals with few anions or none in our tests, it missed measured formation enthalpies by 0.05 eV per atom and volumes by 1.5% on average. Its competing phases and elements may have used any of our builds. Put on one zero, their energies agreed within 0.13 meV per atom in nine of ten, but about one magnetic run in fifty ended in another state."}, "notes": ["A learned potential took the relaxation's first steps, and DFT finished it. No distortion of lower symmetry was looked for, except any that an order of spins or orbitals brings, so the crystal may be unstable against one.", "The values with spin–orbit coupling rest on a further run, with no atom moved. All the others leave it out.", "The hull is built from a list of measured and predicted phases of these elements, in the same method. Most of those were relaxed by a learned potential and then loosely by DFT, which in a few left the potential's cell as it was.", "In our tests the cohesive energies of 22 transition metals missed by 0.4 eV per atom on average, and a compound carries its elements' errors in proportion.", "The states at the Fermi level are averaged over about 0.1 eV.", "A label such as Rh1 counts that element's sites, in the structure's order.", "The formation energy is relative to hcp Hf, fcc Rh and grey Sn.", "Our list of phases has no other structure of this formula, so none was compared.", "r²SCAN puts grey tin, the reference for Sn, about 0.1 eV per atom too far below white tin, the metal (against the real difference in Mehl et al., arXiv:2010.07168). So a metal's formation energy can be about 0.1 eV too high for each Sn atom, as our fit to measured intermetallics also finds, with a wide scatter. That changes its energy above the hull only where elemental Sn is a competing phase."], "values": {"formation_energy_eV_per_atom": -0.692, "energy_above_hull_meV_per_atom": 21, "cohesive_energy_eV_per_atom": 5.45, "band_gap_eV": 0.0, "states_at_fermi_level_per_eV_per_atom": 0.41, "unenhanced_sommerfeld_coefficient_mJ_per_K2_per_mol_of_atoms": 0.98, "density_g_per_cm3": 10.65, "volume_Å3_per_atom": 19.39, "magnetic_order": "none", "list_of_orders": [{"order": "parallel spins (0.2 μB on Rh)", "energy_meV_per_magnetic_atom": -2.4}, {"order": "parallel spins (0.1 μB on Rh)", "energy_meV_per_magnetic_atom": -2.4}, {"order": "no moments", "energy_meV_per_magnetic_atom": 0}], "formation_energy_with_spin_orbit_eV_per_atom": -0.69, "band_gap_with_spin_orbit_eV": 0.0, "states_at_fermi_level_with_spin_orbit_per_eV_per_atom": 0.42, "dimensions_of_bonding": 3, "is_polar": false, "nearest_neighbours_Å": {"Rh–Sn": 2.67, "Hf–Rh": 2.7}, "neighbours": {"Hf": "6 Rh (2 at 2.70, 2 at 2.74 and 2 at 2.84 Å) and 6 Sn (1 at 3.12, 4 at 3.18 and 1 at 3.30 Å)", "Rh1": "6 Sn (2 at 2.67, 2 at 2.80 and 2 at 2.81 Å), 2 Hf at 2.70 Å and 1 Rh at 3.18 Å", "Rh2": "4 Hf (2 at 2.74 and 2 at 2.84 Å), 4 Sn (2 at 2.76 and 2 at 2.83 Å) and 5 Rh (1 at 3.18 and 4 at 3.19 Å)", "Sn1": "4 Rh (2 at 2.80 and 2 at 2.81 Å), 1 Hf at 3.12 Å and 5 Sn (1 at 3.15 and 4 at 3.18 Å)", "Sn2": "6 Rh (2 at 2.67, 2 at 2.76 and 2 at 2.83 Å), 1 Sn at 3.15 Å and 5 Hf (4 at 3.18 and 1 at 3.30 Å)"}, "lowest_mixture_of_other_formulas": [{"formula": "Hf2Rh3Sn2", "space_group": "R3m", "share_of_atoms": 0.7, "formation_energy_eV_per_atom": -0.844, "structure_is_by_analogy": true}, {"formula": "RhSn2", "space_group": "Fm-3m", "share_of_atoms": 0.3, "formation_energy_eV_per_atom": -0.407, "structure_is_by_analogy": true}], "energy_above_that_mixture_meV_per_atom": 21}, "structure": {"origin_choice": 2, "cell": {"a": 4.481, "b": 4.524, "c": 9.566}, "sites": [["Hf", "2a", 0.25, 0.25, 0.1719], ["Rh", "2b", 0.25, 0.75, 0.3255], ["Rh", "2b", 0.25, 0.75, 0.9928], ["Sn", "2a", 0.25, 0.25, 0.4977], ["Sn", "2a", 0.25, 0.25, 0.8273]], "relaxed_in": "r²SCAN", "before_relaxation": {"source": "a calculated one from the Alexandria database", "space_group": "Pmmn", "origin_choice": 2, "cell": {"a": 4.537, "b": 4.54, "c": 9.629}, "sites": [["Hf", "2a", 0.25, 0.25, 0.171], ["Rh", "2b", 0.25, 0.75, 0.3243], ["Rh", "2b", 0.25, 0.75, 0.9922], ["Sn", "2a", 0.25, 0.25, 0.4969], ["Sn", "2a", 0.25, 0.25, 0.826]]}}, "notes_on_the_results": {"notes": ["The relaxed crystal is itself among the listed phases, one from Alexandria.", "This is the lowest state found from eight collinear starts. The list's distances and energies, per magnetic atom, are from rougher runs with fewer k-points, on the structure relaxed from parallel spins. With the two compared states relaxed and with the full k-points, the lowest of them loses its moments. The atoms that count as magnetic here are half of the Rh."]}, "run_times": {"relaxation_and_ground_state": ["The learned potential PET-MAD, first guess at the structure, which DFT may not use (10 atoms): 12 s on 4 vCPUs (Intel Xeon).", "r²SCAN single point, 11 runs (10 atoms): from 10 s (216 k-points, light settings) to 99 s (486 k-points, spin-polarised) on 4 vCPUs (Intel Xeon), summing to 8.6 min.", "r²SCAN single point, 5 runs (light settings): from 10 s (10 atoms, 180 k-points) to 75 s (20 atoms, 108 k-points, spin-polarised) on 16 vCPUs, summing to 2.8 min.", "r²SCAN single point (10 atoms, 486 k-points): 3 s on one H100 GPU.", "r²SCAN relaxation (10 atoms, 196 k-points, 6 steps): 40 s on 4 vCPUs (Intel Xeon Platinum 8375C).", "r²SCAN relaxation (10 atoms, 196 k-points, spin-polarised, 4 steps): 13 s on 16 vCPUs (AMD EPYC).", "r²SCAN single point with band energies (10 atoms, 216 k-points, bands at 228 k-points): 35 s on 4 vCPUs (Intel Xeon 6975P-C).", "r²SCAN single point with density of states (10 atoms, 147 k-points, 1,176-point k-mesh for the density of states): 22 s on 4 vCPUs (Intel Xeon 6975P-C).", "r²SCAN+SOC single point with density of states (10 atoms, 147 k-points, 1,176-point k-mesh for the density of states): 4 s on one H100 GPU.", "Together these used 90 vCPU-minutes and 7 s of an H100."]}}